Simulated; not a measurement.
{"formula": "SiC", "space_group": "R3m", "property": "band gap under pressure", "method": {"name": "r²SCAN, from cells of slightly less and more volume with the shape and atoms relaxed, at 0 K", "program": "our DFT code", "known_error": "In our tests of r²SCAN on nine mostly stiff crystals without moments, the gap's dE/d ln V was on average 1.0 eV from the measured one and its dE/dP 7 meV per GPa, though a soft crystal's error per GPa can be many times that."}, "notes": ["The remaining notes are on the crystal's structure and ground state.", "The gap in r²SCAN is typically 20 to 30% too narrow, by our tests."], "caution": "Some of these results are doubtful; see the notes after them.", "values": {"gap_slope_with_pressure_meV_per_GPa": 1.0, "gap_slope_with_log_volume_eV": -0.22, "least_direct_gap_slope_with_log_volume_eV": -0.49, "hydrostatic_bulk_modulus_GPa": 228}, "measured": ["Measured on SiC (phase not stated): bulk modulus 224 GPa.", "Measured on SiC (β (cubic), F-43m): bulk modulus 224 GPa.", "Measured on SiC (3C, F-43m): pressure slope of the gap -3.4 meV/GPa (reanalysed experimental data, absorption edge).", "Measured on SiC (3C, F-43m): pressure slope of the gap -4 meV/GPa (indirect gap, initial slope at zero pressure, corrected for TO(X) phonon shift, optical absorption).", "Measured on SiC (3C, F-43m): pressure slope of the gap -3.4 meV/GPa (from re-analysis of measured pressure data)."], "structure": {"cell": {"a": 3.078, "c": 68.004}, "sites": [["Si", "3a", 0, 0, 0], ["Si", "3a", 0, 0, 0.0741], ["Si", "3a", 0, 0, 0.1482], ["Si", "3a", 0, 0, 0.2223], ["Si", "3a", 0, 0, 0.2963], ["Si", "3a", 0, 0, 0.4445], ["Si", "3a", 0, 0, 0.5926], ["Si", "3a", 0, 0, 0.7037], ["Si", "3a", 0, 0, 0.8519], ["C", "3a", 0, 0, 0.0278], ["C", "3a", 0, 0, 0.1019], ["C", "3a", 0, 0, 0.1759], ["C", "3a", 0, 0, 0.25], ["C", "3a", 0, 0, 0.3241], ["C", "3a", 0, 0, 0.4723], ["C", "3a", 0, 0, 0.6205], ["C", "3a", 0, 0, 0.7316], ["C", "3a", 0, 0, 0.8797]], "relaxed_in": "r²SCAN", "starting_structure": "a measured one from the Crystallography Open Database"}, "ground_state": {"method": "r²SCAN", "program": "our DFT code", "energy_above_hull_meV_per_atom": 0, "band_gap_eV": 2.39, "magnetic_order": "none"}, "notes_on_the_results": {"notes": ["With 2% less and more volume (steps of 0.02 in ln V), and the shape and atoms relaxed, the pressure changes by +4.73 and −4.38 GPa, which is a bulk modulus of 228 GPa. Each 1% of volume changes a by 0.33% and c by 0.33%.", "The r²SCAN gap changes by +4 meV when squeezed and by −5 meV when stretched, so dE/d ln V is −0.22 eV and dE/dP is 1.0 meV per GPa.", "The least direct gap changes by +9 meV when squeezed and by −10 meV when stretched, so its dE/d ln V is −0.49 eV and its dE/dP is 2.1 meV per GPa.", "A slope of under 1 eV in the volume is within the method's error, so even its sign is unsure.", "The remaining notes are on the crystal's structure and ground state.", "Another structure of this formula is level with the crystal within the error of its estimate. The estimate rests on a stored DFT result in VASP's r²SCAN, shifted by a fit to the scale of our DFT code's r²SCAN. Only the shift depends on a structure that a learned potential relaxed."]}, "run_times": {"this_property": ["Our DFT code, r²SCAN relaxation in a fixed cell, 5 runs (18 atoms, 256 k-points): from 8 s (2 steps) to 12 s (3 steps) on 16 vCPUs (AMD EPYC), summing to 48 s.", "Our DFT code, r²SCAN single point with band energies, 3 runs (18 atoms, 64 k-points, bands at 20 k-points): 8 to 9 s each on 4 vCPUs (AMD EPYC), summing to 25 s.", "Together these used 14 vCPU-minutes."]}}